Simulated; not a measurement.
{"material": "Cr₃Ge on GaSb(110)", "family": "metallic compounds on III–V and II–VI semiconductors", "design": {"semiconductor": "GaSb", "face": "(110)", "contact": "Cr3Ge"}, "name": "Cr₃Ge on GaSb(110)", "semiconductor": "GaSb", "semiconductor_face": "(110)", "contact": "Cr3Ge", "contact_structure": "A15", "contact_space_group": "Pm-3n", "spin": "none, so any magnetic order is left out", "terminating_element": null, "segregated_element": null, "method": "Periodic cells of alternating semiconductor and contact, each with two interfaces and its own orientation of the contact, which takes the strain. The learned potential PET-MAD chose each cell's endings and arrangement. Our DFT code then relaxed all but the semiconductor's middle in r²SCAN (PAW, 480 eV). A barrier joins r²SCAN's Fermi level to the bulk's HSE06 band edges through the electrostatic potential in that middle, with spin–orbit coupling in the valence edge. It and the interface energy are means of the cell's two interfaces. The interface energy is against the bulk semiconductor and the strained contact, whose strain energy is the learned potential's, at the chemical potentials given, and against the pure element for any added atoms. A relaxation has settled once its forces are under 0.12 eV/Å and the next step promises under 0.03 eV, or once they are under 0.35 eV/Å and two steps have gained under 0.03 eV.", "check_against_measurements": {"summary": "This method failed its comparison with measurements on such contacts. Against 47 published barriers of cleanly laid contacts on III–V crystals, nearly all pure metals and two on an antimony-covered face, it was 0.30 eV off (root mean square), and 0.19 eV too low on average. The difference between two contacts on one crystal was 0.22 eV off, which is worse than the 0.17 eV of predicting none, though the difference between two semiconductors under one metal did beat that. These compounds, the ordered alloys and interface energies are unchecked. So these values are this method's, and aren't known to be a real contact's.", "properties": {}}, "notes": ["every interface is clean and at 0 K; the search lets the outer 3 to 4 Å of each crystal mix, which for a reactive metal can take up most or all of the contact, as that may be only 11 Å thick", "the search is short and can miss the lowest arrangement, and the barriers have no image lowering or band bending", "the k-mesh is shifted to leave out the zone's centre, so states at a band's very edge aren't sampled; a negative barrier means that the Fermi level lies in the band, and its size is rough", "VASP supplied the band edges' small steps from the k-mesh to the true extrema, and the spin–orbit shift"], "caution": "Some of these results are doubtful; see the notes after them.", "electron_barrier_eV": 0.38, "hole_barrier_eV": 0.16, "hse06_band_gap_eV": 0.54, "interface_energy_J_per_m2": 1.58, "values_are": "means over the cells", "cells_without_a_result": 0, "barrier_standard_error_eV": 0.13, "barrier_standard_error_is": "from these cells' scatter", "chemical_potentials_against_the_elements_eV": {"Ga": -0.23, "Sb": -0.23, "Cr": -0.07, "Ge": -0.22}, "cells": [{"contact_face": "(100)", "contact_strains_percent": [1.2, -4.6], "area_angstrom2": 79.8, "formula": "Cr68Ga41Ge24Sb38", "electron_barrier_eV": 0.25, "hole_barrier_eV": 0.29, "interface_energy_J_per_m2": 1.79, "rough_electron_barriers_at_the_semiconductors_upper_and_lower_faces_from_the_field_in_its_middle_eV": [0.19, 0.31], "k_mesh": [4, 2, 1], "largest_force_eV_per_angstrom": 0.113, "relaxation_settled": true, "thickest_mixed_layer_angstrom": 0.0, "contact_atoms": 92, "contact_atoms_over_3.6_angstrom_from_the_semiconductors": 62, "structure_from_the_learned_potential": {"lattice_angstrom": [[0.0, 6.132, 0.0], [-13.008, 0.0, 0.0], [-2.437, 0.543, 41.886]], "species": ["Ge", "Ge", "Cr", "Ge", "Cr", "Cr", "Ge", "Cr", "Cr", "Cr", "Cr", "Cr", "Cr", "Cr", "Cr", "Cr", "Cr", "Cr", "Cr", "Cr", "Cr", "Ge", "Cr", "Cr", "Cr", "Ge", "Ge", "Ge", "Ga", "Ga", "Ga", "Ga", "Sb", "Sb", "Ga", "Sb", "Sb", "Ga", "Sb", "Ga", "Sb", "Ga", "Ga", "Ga", "Sb", "Sb", "Sb", "Sb", "Sb", "Ga", "Ga", "Ga", "Sb", "Sb", "Sb", "Ga", "Ga", "Ga", "Sb", "Sb", "Sb", "Ga", "Ga", "Ga", "Sb", "Sb", "Sb", "Ga", "Ga", "Ga", "Sb", "Sb", "Sb", "Ga", "Ga", "Ga", "Sb", "Sb", "Sb", "Ga", "Ga", "Ga", "Ga", "Ga", "Ga", "Sb", "Sb", "Sb", "Sb", "Ga", "Sb", "Ga", "Sb", "Ga", "Ga", "Ga", "Sb", "Ga", "Sb", "Sb", "Sb", "Sb", "Sb", "Ga", "Ga", "Ga", "Ga", "Ge", "Ge", "Ge", "Cr", "Ge", "Cr", "Cr", "Cr", "Cr", "Cr", "Cr", "Cr", "Cr", "Cr", "Cr", "Cr", "Cr", "Cr", "Cr", "Ge", "Cr", "Cr", "Cr", "Cr", "Ge", "Cr", "Ge", "Ge", "Cr", "Cr", "Cr", "Cr", "Cr", "Cr", "Cr", "Cr", "Ge", "Ge", "Ge", "Ge", "Cr", "Cr", "Cr", "Cr", "Cr", "Cr", "Cr", "Cr", "Cr", "Cr", "Cr", "Cr", "Ge", "Ge", "Ge", "Ge", "Cr", "Cr", "Cr", "Cr", "Cr", "Cr", "Cr", "Cr"], "cartesian_positions_angstrom": [[-5.592, 3.978, -16.372], [-12.081, 3.987, -16.367], [-4.752, 0.152, -16.355], [-2.331, 0.918, -16.336], [-6.416, 1.672, -16.331], [-12.89, 1.668, -16.309], [-8.834, 0.926, -16.288], [-11.28, 0.177, -16.294], [-3.129, 4.721, -16.29], [-1.519, 3.246, -16.278], [-9.641, 4.728, -16.265], [-8.036, 3.248, -16.253], [-0.705, 5.498, -15.075], [-3.94, 2.467, -15.081], [-10.464, 2.492, -15.053], [-7.212, 5.495, -15.033], [-4.752, 4.71, -14.186], [-1.466, 1.686, -14.165], [-12.93, 3.268, -14.16], [-11.278, 4.733, -14.15], [-9.724, 0.169, -14.122], [-5.556, 0.909, -14.134], [-3.174, 0.142, -14.111], [-6.376, 3.247, -14.121], [-8.021, 1.667, -14.011], [-12.097, 0.942, -13.96], [-2.372, 3.94, -13.864], [-8.811, 4.024, -13.846], [-10.365, 2.258, -12.451], [-0.383, 5.289, -12.437], [-8.518, 0.041, -12.002], [-4.552, 5.934, -11.864], [-2.207, 1.197, -11.739], [-6.453, 1.861, -11.693], [-10.761, 2.988, -10.06], [-12.98, 4.468, -9.879], [-8.725, 4.726, -9.756], [-2.156, 2.965, -9.705], [-4.318, 4.546, -9.649], [-6.577, 3.239, -9.486], [-10.859, 1.595, -7.711], [-12.962, 6.066, -7.669], [-4.312, 6.15, -7.553], [-8.731, 0.052, -7.547], [-2.125, 1.479, -7.541], [-6.521, 1.505, -7.527], [0.0, 4.599, -5.42], [-8.672, 4.599, -5.42], [-4.336, 4.599, -5.42], [-10.84, 3.066, -5.42], [-6.504, 3.066, -5.42], [-2.168, 3.066, -5.42], [-10.84, 1.533, -3.252], [-6.504, 1.533, -3.252], [-2.168, 1.533, -3.252], [-8.672, 0.0, -3.252], [-4.336, 0.0, -3.252], [0.0, 0.0, -3.252], [-8.672, 4.599, -1.084], [-4.336, 4.599, -1.084], [0.0, 4.599, -1.084], [-6.504, 3.066, -1.084], [-2.168, 3.066, -1.084], [-10.84, 3.066, -1.084], [-6.504, 1.533, 1.084], [-2.168, 1.533, 1.084], [-10.84, 1.533, 1.084], [-4.336, 0.0, 1.084], [0.0, 0.0, 1.084], [-8.672, 0.0, 1.084], [-4.336, 4.599, 3.252], [0.0, 4.599, 3.252], [-8.672, 4.599, 3.252], [-2.168, 3.066, 3.252], [-10.84, 3.066, 3.252], [-6.504, 3.066, 3.252], [-2.168, 1.533, 5.42], [-10.84, 1.533, 5.42], [-6.504, 1.533, 5.42], [0.0, 0.0, 5.42], [-8.672, 0.0, 5.42], [-4.336, 0.0, 5.42], [-10.846, 3.073, 7.57], [-2.184, 3.064, 7.589], [-6.493, 3.063, 7.583], [-8.668, 4.594, 7.593], [-0.008, 4.599, 7.601], [-4.342, 4.613, 7.611], [-10.839, 1.511, 9.718], [-8.646, 0.019, 9.74], [-2.189, 1.506, 9.756], [-0.025, 6.134, 9.775], [-6.498, 1.552, 9.764], [-4.349, 6.094, 9.832], [-10.727, 3.266, 11.66], [-6.634, 3.198, 11.878], [-0.024, 4.542, 11.927], [-2.2, 2.98, 11.941], [-4.342, 4.553, 12.032], [-8.688, 4.88, 12.051], [-7.327, 1.358, 13.926], [-10.129, 2.218, 14.067], [-2.104, 1.416, 14.143], [-0.03, 5.782, 14.258], [-3.884, 5.512, 14.595], [-10.291, 5.657, 14.758], [-5.962, 3.449, 14.95], [-1.528, 4.495, 16.292], [-8.004, 4.552, 16.331], [-4.738, 1.48, 16.362], [-10.42, 3.762, 16.436], [-11.37, 1.474, 16.48], [-8.8, 2.177, 16.491], [-12.136, 5.257, 16.525], [-0.73, 0.705, 16.55], [-7.149, 0.744, 16.546], [-3.936, 3.805, 16.57], [-5.569, 5.312, 16.578], [-2.358, 2.23, 16.632], [-9.645, 6.071, 17.44], [-12.938, 3.016, 17.486], [-3.124, 6.065, 17.513], [-6.39, 2.992, 17.566], [-8.823, 3.776, 18.675], [-0.71, 5.262, 18.705], [-7.208, 5.274, 18.703], [-11.25, 4.514, 18.709], [-10.446, 2.197, 18.714], [-2.325, 3.789, 18.727], [-5.576, 0.723, 18.725], [-3.943, 2.208, 18.745], [-8.029, 1.452, 18.754], [-12.095, 0.693, 18.754], [-4.768, 4.53, 18.78], [-1.496, 1.463, 18.793], [-3.138, 6.062, 19.821], [-12.884, 3.004, 19.825], [-9.654, 6.054, 19.811], [-6.398, 2.987, 19.831], [-2.34, 2.216, 21.029], [-12.089, 5.273, 21.006], [-8.848, 2.213, 21.009], [-5.597, 5.279, 21.025], [-1.511, 4.529, 21.013], [-11.267, 1.464, 21.011], [-8.023, 4.525, 20.989], [-4.764, 1.459, 21.018], [-0.68, 0.706, 21.03], [-10.45, 3.779, 21.005], [-7.194, 0.708, 21.013], [-3.939, 3.775, 21.028], [-3.136, 6.06, 22.163], [-12.889, 2.996, 22.162], [-9.649, 6.054, 22.145], [-6.394, 2.995, 22.157], [-0.678, 5.283, 23.288], [-10.45, 2.211, 23.304], [-7.19, 5.278, 23.277], [-3.936, 2.213, 23.296], [-1.507, 1.463, 23.301], [-11.267, 4.529, 23.313], [-8.027, 1.459, 23.283], [-4.762, 4.527, 23.304], [-12.091, 0.712, 23.309], [-8.852, 3.772, 23.279], [-5.595, 0.708, 23.29], [-2.341, 3.773, 23.289], [-3.139, 6.066, 24.48], [-12.887, 2.99, 24.485], [-9.659, 6.069, 24.497], [-6.391, 2.987, 24.469]]}, "structure_relaxed_in_r2scan": {"lattice_angstrom": [[0.0, 6.132, 0.0], [-13.008, 0.0, 0.0], [-2.343, 0.487, 41.918]], "species": ["Ge", "Ge", "Cr", "Ge", "Cr", "Cr", "Ge", "Cr", "Cr", "Cr", "Cr", "Cr", "Cr", "Cr", "Cr", "Cr", "Cr", "Cr", "Cr", "Cr", "Cr", "Ge", "Cr", "Cr", "Cr", "Ge", "Ge", "Ge", "Ga", "Ga", "Ga", "Ga", "Sb", "Sb", "Ga", "Sb", "Sb", "Ga", "Sb", "Ga", "Sb", "Ga", "Ga", "Ga", "Sb", "Sb", "Sb", "Sb", "Sb", "Ga", "Ga", "Ga", "Sb", "Sb", "Sb", "Ga", "Ga", "Ga", "Sb", "Sb", "Sb", "Ga", "Ga", "Ga", "Sb", "Sb", "Sb", "Ga", "Ga", "Ga", "Sb", "Sb", "Sb", "Ga", "Ga", "Ga", "Sb", "Sb", "Sb", "Ga", "Ga", "Ga", "Ga", "Ga", "Ga", "Sb", "Sb", "Sb", "Sb", "Ga", "Sb", "Ga", "Sb", "Ga", "Ga", "Ga", "Sb", "Ga", "Sb", "Sb", "Sb", "Sb", "Sb", "Ga", "Ga", "Ga", "Ga", "Ge", "Ge", "Ge", "Cr", "Ge", "Cr", "Cr", "Cr", "Cr", "Cr", "Cr", "Cr", "Cr", "Cr", "Cr", "Cr", "Cr", "Cr", "Cr", "Ge", "Cr", "Cr", "Cr", "Cr", "Ge", "Cr", "Ge", "Ge", "Cr", "Cr", "Cr", "Cr", "Cr", "Cr", "Cr", "Cr", "Ge", "Ge", "Ge", "Ge", "Cr", "Cr", "Cr", "Cr", "Cr", "Cr", "Cr", "Cr", "Cr", "Cr", "Cr", "Cr", "Ge", "Ge", "Ge", "Ge", "Cr", "Cr", "Cr", "Cr", "Cr", "Cr", "Cr", "Cr"], "cartesian_positions_angstrom": [[-5.666, 4.034, -16.382], [-12.16, 4.049, -16.31], [-4.828, 0.204, -16.376], [-2.42, 0.976, -16.365], [-6.493, 1.743, -16.343], [-12.972, 1.741, -16.316], [-8.9, 0.986, -16.283], [-11.35, 0.221, -16.294], [-3.218, 4.8, -16.314], [-1.597, 3.289, -16.32], [-9.716, 4.809, -16.27], [-8.103, 3.289, -16.262], [-0.822, 5.572, -15.105], [-4.019, 2.521, -15.097], [-10.52, 2.54, -15.09], [-7.286, 5.543, -15.086], [-4.837, 4.76, -14.174], [-1.536, 1.765, -14.215], [-13.042, 3.3, -14.098], [-11.301, 4.795, -14.073], [-9.79, 0.224, -14.09], [-5.648, 0.959, -14.153], [-3.28, 0.229, -14.107], [-6.405, 3.327, -14.084], [-8.049, 1.741, -13.963], [-12.191, 0.969, -13.976], [-2.438, 4.029, -13.922], [-8.859, 4.079, -13.884], [-10.531, 2.44, -12.513], [-0.168, 5.145, -12.227], [-8.641, 0.204, -11.917], [-4.552, 5.985, -11.856], [-2.046, 0.999, -11.74], [-6.474, 1.88, -11.648], [-10.71, 2.924, -10.036], [-12.917, 4.361, -9.716], [-8.744, 4.769, -9.76], [-2.14, 2.891, -9.802], [-4.266, 4.555, -9.676], [-6.564, 3.321, -9.48], [-10.826, 1.574, -7.68], [-12.96, 6.082, -7.641], [-4.294, 6.146, -7.565], [-8.704, 0.056, -7.533], [-2.126, 1.493, -7.562], [-6.503, 1.528, -7.548], [0.0, 4.599, -5.42], [-8.672, 4.599, -5.42], [-4.336, 4.599, -5.42], [-10.84, 3.066, -5.42], [-6.504, 3.066, -5.42], [-2.168, 3.066, -5.42], [-10.84, 1.533, -3.252], [-6.504, 1.533, -3.252], [-2.168, 1.533, -3.252], [-8.672, 0.0, -3.252], [-4.336, 0.0, -3.252], [0.0, 0.0, -3.252], [-8.672, 4.599, -1.084], [-4.336, 4.599, -1.084], [0.0, 4.599, -1.084], [-6.504, 3.066, -1.084], [-2.168, 3.066, -1.084], [-10.84, 3.066, -1.084], [-6.504, 1.533, 1.084], [-2.168, 1.533, 1.084], [-10.84, 1.533, 1.084], [-4.336, 0.0, 1.084], [0.0, 0.0, 1.084], [-8.672, 0.0, 1.084], [-4.336, 4.599, 3.252], [0.0, 4.599, 3.252], [-8.672, 4.599, 3.252], [-2.168, 3.066, 3.252], [-10.84, 3.066, 3.252], [-6.504, 3.066, 3.252], [-2.168, 1.533, 5.42], [-10.84, 1.533, 5.42], [-6.504, 1.533, 5.42], [0.0, 0.0, 5.42], [-8.672, 0.0, 5.42], [-4.336, 0.0, 5.42], [-10.853, 3.078, 7.566], [-2.185, 3.065, 7.594], [-6.491, 3.069, 7.578], [-8.67, 4.592, 7.59], [-0.013, 4.6, 7.599], [-4.341, 4.616, 7.608], [-10.846, 1.51, 9.703], [-8.65, 0.03, 9.731], [-2.188, 1.513, 9.765], [-0.03, 6.131, 9.776], [-6.504, 1.562, 9.755], [-4.352, 6.108, 9.822], [-10.732, 3.279, 11.636], [-6.666, 3.203, 11.868], [-0.034, 4.534, 11.925], [-2.202, 2.951, 11.984], [-4.365, 4.523, 11.992], [-8.713, 4.899, 12.051], [-7.351, 1.349, 13.841], [-10.169, 2.169, 14.026], [-2.175, 1.318, 14.134], [-0.025, 5.804, 14.235], [-4.107, 5.555, 14.469], [-10.315, 5.62, 14.648], [-6.046, 3.353, 15.008], [-1.518, 4.516, 16.343], [-7.995, 4.58, 16.375], [-4.687, 1.447, 16.446], [-10.403, 3.81, 16.391], [-11.348, 1.51, 16.505], [-8.805, 2.162, 16.465], [-12.126, 5.289, 16.533], [-0.726, 0.747, 16.488], [-7.121, 0.839, 16.465], [-3.893, 3.786, 16.563], [-5.558, 5.288, 16.51], [-2.344, 2.239, 16.617], [-9.655, 6.088, 17.449], [-12.936, 3.017, 17.513], [-3.081, 6.053, 17.566], [-6.367, 2.992, 17.575], [-8.813, 3.763, 18.678], [-0.68, 5.282, 18.703], [-7.187, 5.296, 18.702], [-11.236, 4.514, 18.712], [-10.429, 2.216, 18.727], [-2.315, 3.782, 18.755], [-5.561, 0.714, 18.744], [-3.928, 2.246, 18.768], [-8.006, 1.451, 18.747], [-12.082, 0.683, 18.758], [-4.752, 4.549, 18.763], [-1.484, 1.465, 18.797], [-3.123, 6.071, 19.839], [-12.872, 3.008, 19.827], [-9.642, 6.06, 19.793], [-6.376, 2.999, 19.826], [-2.312, 2.232, 21.05], [-12.064, 5.284, 21.021], [-8.827, 2.221, 21.016], [-5.569, 5.292, 21.024], [-1.488, 4.538, 21.02], [-11.255, 1.463, 21.014], [-8.012, 4.532, 20.977], [-4.748, 1.47, 21.021], [-0.672, 0.71, 21.053], [-10.443, 3.772, 21.015], [-7.187, 0.708, 21.024], [-3.931, 3.783, 21.035], [-3.12, 6.068, 22.181], [-12.871, 3.001, 22.179], [-9.633, 6.056, 22.153], [-6.383, 3.004, 22.162], [-0.676, 5.29, 23.327], [-10.446, 2.22, 23.309], [-7.193, 5.29, 23.28], [-3.926, 2.229, 23.304], [-1.491, 1.468, 23.336], [-11.252, 4.532, 23.346], [-8.013, 1.467, 23.301], [-4.753, 4.535, 23.321], [-12.064, 0.713, 23.327], [-8.828, 3.777, 23.282], [-5.567, 0.709, 23.288], [-2.304, 3.784, 23.317], [-3.112, 6.059, 24.522], [-12.876, 2.996, 24.531], [-9.635, 6.08, 24.522], [-6.38, 2.994, 24.495]]}}, {"contact_face": "(110)", "contact_strains_percent": [-4.6, -4.6], "area_angstrom2": 53.2, "formula": "Cr48Ga24Ge20Sb24", "electron_barrier_eV": 0.51, "hole_barrier_eV": 0.03, "interface_energy_J_per_m2": 1.36, "k_mesh": [4, 4, 1], "largest_force_eV_per_angstrom": 0.067, "relaxation_settled": true, "thickest_mixed_layer_angstrom": 0.0, "contact_atoms": 68, "contact_atoms_over_3.6_angstrom_from_the_semiconductors": 60, "structure_from_the_learned_potential": {"lattice_angstrom": [[4.336, 6.132, 0.0], [-4.336, 6.132, 0.0], [-0.012, -0.01, 42.107]], "species": ["Cr", "Cr", "Cr", "Cr", "Cr", "Cr", "Cr", "Cr", "Cr", "Cr", "Cr", "Cr", "Ge", "Ge", "Ge", "Ge", "Ga", "Ga", "Sb", "Sb", "Sb", "Sb", "Ga", "Ga", "Ga", "Ga", "Sb", "Sb", "Sb", "Sb", "Ga", "Ga", "Sb", "Sb", "Ga", "Ga", "Sb", "Sb", "Ga", "Ga", "Sb", "Sb", "Ga", "Ga", "Sb", "Sb", "Ga", "Ga", "Sb", "Sb", "Ga", "Ga", "Sb", "Sb", "Ga", "Ga", "Ga", "Ga", "Sb", "Sb", "Sb", "Sb", "Ga", "Ga", "Ge", "Ge", "Ge", "Ge", "Cr", "Cr", "Cr", "Cr", "Cr", "Cr", "Cr", "Cr", "Cr", "Cr", "Cr", "Cr", "Ge", "Ge", "Ge", "Ge", "Cr", "Cr", "Cr", "Cr", "Cr", "Cr", "Cr", "Cr", "Cr", "Cr", "Cr", "Cr", "Ge", "Ge", "Ge", "Ge", "Cr", "Cr", "Cr", "Cr", "Cr", "Cr", "Cr", "Cr", "Cr", "Cr", "Cr", "Cr", "Ge", "Ge", "Ge", "Ge"], "cartesian_positions_angstrom": [[2.172, 3.165, -16.836], [-2.164, 3.165, -16.836], [0.005, 10.779, -16.819], [0.005, 4.647, -16.819], [-3.23, 6.975, -16.096], [1.106, 6.975, -16.096], [-1.094, 6.975, -16.095], [3.242, 6.974, -16.095], [-2.16, 4.674, -15.31], [2.176, 4.674, -15.31], [0.006, 3.08, -15.306], [0.006, 9.212, -15.306], [-2.162, 8.482, -14.338], [2.174, 8.482, -14.338], [0.007, 5.459, -14.324], [0.007, 11.591, -14.324], [0.004, 6.115, -11.944], [0.005, 12.247, -11.944], [2.174, 7.607, -11.807], [-2.162, 7.607, -11.807], [0.007, 10.724, -9.783], [0.007, 4.592, -9.784], [2.176, 9.221, -9.726], [2.175, 3.089, -9.727], [0.005, 12.258, -7.605], [0.005, 6.124, -7.605], [2.172, 7.66, -7.581], [-2.163, 7.66, -7.582], [0.0, 10.731, -5.42], [0.0, 4.599, -5.42], [-2.168, 9.198, -5.42], [-2.168, 3.066, -5.42], [-2.168, 7.665, -3.252], [2.168, 7.665, -3.252], [0.0, 0.0, -3.252], [0.0, 6.132, -3.252], [0.0, 10.731, -1.084], [0.0, 4.599, -1.084], [-2.168, 9.198, -1.084], [-2.168, 3.066, -1.084], [-2.168, 7.665, 1.084], [2.168, 7.665, 1.084], [-4.336, 6.132, 1.084], [0.0, 6.132, 1.084], [0.0, 10.731, 3.252], [0.0, 4.599, 3.252], [2.168, 3.066, 3.252], [-2.168, 3.066, 3.252], [-2.168, 7.665, 5.42], [2.168, 7.665, 5.42], [-4.336, 6.132, 5.42], [0.0, 6.132, 5.42], [-0.002, 10.725, 7.582], [-0.002, 4.593, 7.581], [-2.17, 9.19, 7.605], [2.166, 9.19, 7.604], [4.329, 6.152, 9.728], [-0.006, 6.152, 9.728], [-2.174, 7.654, 9.782], [2.161, 7.654, 9.782], [-0.005, 4.531, 11.806], [-0.005, 10.662, 11.806], [2.163, 9.172, 11.949], [-2.174, 9.171, 11.949], [2.16, 8.512, 14.326], [-2.176, 8.512, 14.326], [-0.01, 11.538, 14.335], [-0.01, 5.406, 14.335], [-2.179, 6.133, 15.308], [2.157, 6.135, 15.308], [-0.008, 7.728, 15.312], [-0.008, 1.596, 15.312], [1.062, 10.032, 16.093], [1.062, 3.9, 16.093], [-1.08, 3.899, 16.093], [-1.08, 10.031, 16.093], [2.16, 7.705, 16.825], [-2.177, 7.705, 16.826], [-0.008, 0.089, 16.841], [-0.008, 6.221, 16.841], [-0.009, 2.359, 17.75], [-0.009, 8.492, 17.75], [2.16, 5.43, 17.75], [-2.176, 5.43, 17.75], [-0.008, 4.659, 18.598], [-0.008, 10.791, 18.598], [2.16, 3.126, 18.59], [-2.177, 3.126, 18.59], [-3.261, 6.96, 19.396], [1.075, 6.96, 19.396], [-1.093, 6.959, 19.397], [3.243, 6.959, 19.397], [-0.007, 3.128, 20.196], [-0.007, 9.26, 20.196], [2.16, 4.659, 20.196], [-2.176, 4.659, 20.196], [-0.008, 11.56, 21.055], [-0.008, 5.427, 21.055], [-2.175, 8.494, 21.052], [2.161, 8.494, 21.052], [-0.007, 1.593, 21.913], [-0.007, 7.725, 21.913], [-2.176, 6.194, 21.913], [2.16, 6.194, 21.913], [1.075, 10.025, 22.712], [1.075, 3.893, 22.712], [-1.092, 3.893, 22.712], [-1.092, 10.025, 22.712], [-0.007, 0.059, 23.518], [-0.007, 6.191, 23.517], [-2.175, 7.725, 23.51], [2.161, 7.724, 23.51], [-0.008, 8.496, 24.358], [-0.008, 2.363, 24.358], [-2.175, 5.424, 24.357], [2.161, 5.424, 24.357]]}, "structure_relaxed_in_r2scan": {"lattice_angstrom": [[4.336, 6.132, 0.0], [-4.336, 6.132, 0.0], [-0.012, 0.012, 42.17]], "species": ["Cr", "Cr", "Cr", "Cr", "Cr", "Cr", "Cr", "Cr", "Cr", "Cr", "Cr", "Cr", "Ge", "Ge", "Ge", "Ge", "Ga", "Ga", "Sb", "Sb", "Sb", "Sb", "Ga", "Ga", "Ga", "Ga", "Sb", "Sb", "Sb", "Sb", "Ga", "Ga", "Sb", "Sb", "Ga", "Ga", "Sb", "Sb", "Ga", "Ga", "Sb", "Sb", "Ga", "Ga", "Sb", "Sb", "Ga", "Ga", "Sb", "Sb", "Ga", "Ga", "Sb", "Sb", "Ga", "Ga", "Ga", "Ga", "Sb", "Sb", "Sb", "Sb", "Ga", "Ga", "Ge", "Ge", "Ge", "Ge", "Cr", "Cr", "Cr", "Cr", "Cr", "Cr", "Cr", "Cr", "Cr", "Cr", "Cr", "Cr", "Ge", "Ge", "Ge", "Ge", "Cr", "Cr", "Cr", "Cr", "Cr", "Cr", "Cr", "Cr", "Cr", "Cr", "Cr", "Cr", "Ge", "Ge", "Ge", "Ge", "Cr", "Cr", "Cr", "Cr", "Cr", "Cr", "Cr", "Cr", "Cr", "Cr", "Cr", "Cr", "Ge", "Ge", "Ge", "Ge"], "cartesian_positions_angstrom": [[2.174, 3.153, -16.84], [-2.162, 3.153, -16.84], [0.006, 10.741, -16.812], [0.006, 4.609, -16.812], [-3.227, 6.948, -16.076], [1.109, 6.948, -16.076], [-1.097, 6.948, -16.075], [3.24, 6.948, -16.075], [-2.161, 4.635, -15.318], [2.175, 4.635, -15.318], [0.006, 3.067, -15.316], [0.006, 9.199, -15.316], [-2.162, 8.448, -14.306], [2.174, 8.448, -14.306], [0.006, 5.436, -14.308], [0.007, 11.568, -14.308], [0.003, 6.128, -11.927], [0.003, 12.26, -11.927], [2.171, 7.623, -11.774], [-2.165, 7.623, -11.774], [0.002, 10.745, -9.769], [0.002, 4.613, -9.768], [2.17, 9.248, -9.708], [2.17, 3.116, -9.708], [0.001, 12.264, -7.597], [0.001, 6.132, -7.597], [2.169, 7.673, -7.589], [-2.167, 7.673, -7.589], [0.0, 10.731, -5.42], [0.0, 4.599, -5.42], [-2.168, 9.198, -5.42], [-2.168, 3.066, -5.42], [-2.168, 7.665, -3.252], [2.168, 7.665, -3.252], [0.0, 0.0, -3.252], [0.0, 6.132, -3.252], [0.0, 10.731, -1.084], [0.0, 4.599, -1.084], [-2.168, 9.198, -1.084], [-2.168, 3.066, -1.084], [-2.168, 7.665, 1.084], [2.168, 7.665, 1.084], [-4.336, 6.132, 1.084], [0.0, 6.132, 1.084], [0.0, 10.731, 3.252], [0.0, 4.599, 3.252], [2.168, 3.066, 3.252], [-2.168, 3.066, 3.252], [-2.168, 7.665, 5.42], [2.168, 7.665, 5.42], [-4.336, 6.132, 5.42], [0.0, 6.132, 5.42], [-0.001, 10.737, 7.584], [-0.001, 4.605, 7.584], [-2.17, 9.2, 7.592], [2.167, 9.2, 7.592], [4.333, 6.182, 9.698], [-0.003, 6.182, 9.698], [-2.171, 7.676, 9.756], [2.166, 7.676, 9.756], [-0.003, 4.555, 11.758], [-0.003, 10.687, 11.758], [2.165, 9.194, 11.909], [-2.171, 9.194, 11.909], [2.162, 8.51, 14.288], [-2.174, 8.51, 14.288], [-0.006, 11.523, 14.284], [-0.006, 5.391, 14.284], [-2.174, 6.14, 15.293], [2.162, 6.14, 15.293], [-0.006, 7.711, 15.295], [-0.006, 1.578, 15.295], [1.06, 10.024, 16.053], [1.06, 3.892, 16.053], [-1.072, 3.892, 16.053], [-1.072, 10.024, 16.053], [2.162, 7.685, 16.789], [-2.174, 7.685, 16.789], [-0.006, 0.097, 16.817], [-0.006, 6.229, 16.817], [-0.006, 2.36, 17.725], [-0.006, 8.492, 17.725], [2.162, 5.409, 17.719], [-2.174, 5.409, 17.719], [-0.006, 4.65, 18.609], [-0.006, 10.782, 18.609], [2.162, 3.117, 18.607], [-2.174, 3.117, 18.607], [-3.249, 6.949, 19.38], [1.087, 6.949, 19.38], [-1.099, 6.949, 19.38], [3.237, 6.949, 19.38], [-0.006, 3.121, 20.188], [-0.006, 9.253, 20.188], [2.162, 4.642, 20.188], [-2.174, 4.642, 20.188], [-0.006, 11.549, 21.07], [-0.006, 5.417, 21.07], [-2.174, 8.483, 21.076], [2.162, 8.483, 21.076], [-0.006, 1.577, 21.958], [-0.006, 7.709, 21.958], [-2.174, 6.188, 21.958], [2.162, 6.188, 21.958], [1.069, 10.016, 22.766], [1.069, 3.884, 22.766], [-1.081, 3.884, 22.766], [-1.081, 10.016, 22.766], [-0.006, 0.053, 23.538], [-0.006, 6.185, 23.538], [-2.174, 7.718, 23.536], [2.162, 7.718, 23.536], [-0.006, 8.477, 24.427], [-0.006, 2.344, 24.427], [-2.174, 5.428, 24.421], [2.162, 5.428, 24.421]]}}], "notes_on_the_results": {"notes": ["the chemical potentials given are in the middle of the range that the two crystals allow; the search could add or remove atoms at those, as if from a reservoir, and the interface energy includes what that gained; had the two crystals been their only source, with pure elements left over, the same cells would give about 1.7 J/m², or less if those elements reacted in turn", "at electron barriers under 0.20 eV the Fermi level is inside r²SCAN's own conduction band, whose electrons may hold the barrier up", "the calculated gap is 0.2 to 0.4 eV narrower than the measured one"]}, "run_times": ["structure search with the learned potential PET-MAD, 3 runs (116 to 176 atoms): 831 to 1,165 s each on 16 vCPUs (AMD EPYC).", "r²SCAN relaxation in our DFT code, 2 runs (116 to 171 atoms): 177 to 548 s each on 16 vCPUs (AMD EPYC).", "r²SCAN single point in our DFT code (171 atoms): 275 s on 60 vCPUs (AMD EPYC).", "r²SCAN single point in our DFT code (116 atoms): 212 s on 16 vCPUs (AMD EPYC)."]}